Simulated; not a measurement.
{"formula": "Al5C3N", "space_group": "P6_3/mmc", "property": "lattice thermal conductivity", "of": {"temperature_K": 600}, "method": {"name": "the phonons' Boltzmann equation with three-phonon, four-phonon and isotope scattering, and wave-like tunnelling between branches, on forces from r²SCAN", "program": "The DFT code, phono3py 4.13 and FourPhonon 1.3, with our own scripts for the force constants", "known_error": "In our test of r²SCAN near 300 K on 44 crystals that are bonded in three dimensions, it lay typically 13% above single crystals' measured values and 50% above polycrystals', and one in ten was off by a factor of 2."}, "notes": ["The conductivity is a mean over directions, for the perfect lattice as it is at 0 K, whether or not that survives to this temperature.", "The force constants were fitted to the forces in 52 randomly displaced supercells, with Born charges found by perturbation theory with r²SCAN.", "The strongest bonds set the cubic forces' share, which says little of a loosely held atom.", "The carriers' medians are weighted by the heat that each mode carries, and that of the free path needn't be the product of the other two. These medians follow whichever modes still carry the heat, so more scattering can raise them.", "Branches are counted from the lowest at each wavevector.", "The phonons' mesh has 363 wavevectors, and a listed mode's share of the heat is that of all its equivalent wavevectors together. The modes nearest Γ also stand for the longer waves that the mesh misses, so their shares, and those of the lowest frequencies, depend on the mesh.", "Tunnelling between branches is in the conductivity, and is left out of the shares of the heat and of the medians.", "The grains' walls are taken to scatter every phonon. The values by axis within one grain have the bulk crystal's tunnelling.", "An element's sites are numbered in the order in which the structure lists them.", "Wavevectors q are in the reciprocal axes of the conventional cell.", "The remaining notes are on the crystal's structure and ground state.", "A measured crystal that otherwise matches it is reported with a distortion to a lower symmetry, which the calculated one lacks.", "The gap in r²SCAN is typically 20 to 30% too narrow, by our tests."], "structure": {"cell": {"a": 3.328, "c": 20.806}, "sites": [["Al", "2c", "1/3", "2/3", 0.25], ["Al", "4e", 0, 0, 0.1541], ["Al", "4f", "1/3", "2/3", 0.0479], ["C", "2a", 0, 0, 0], ["C", "4f", "1/3", "2/3", 0.14], ["N", "2b", 0, 0, 0.25]], "relaxed_in": "r²SCAN", "starting_structure": "a measured one from the Crystallography Open Database"}, "values": {"conductivity_W_per_m_K": 8.0, "conductivity_by_axis_W_per_m_K": {"a": 8.2, "b": 8.2, "c": 7.7}, "isotopically_pure_conductivity_W_per_m_K": 8.0, "conductivity_in_100_nm_grains_W_per_m_K": 6.7, "conductivity_by_axis_within_one_100_nm_grain_W_per_m_K": {"a": 7.1, "b": 7.1, "c": 5.8}, "frequency_below_which_heat_is_carried_in_100_nm_grains_cm-1": {"50%": 215, "90%": 459}, "percent_of_heat_by_the_lowest_three_branches_in_100_nm_grains": 22, "lattice_thermal_diffusivity_mm2_per_s": 2.4, "isochoric_heat_capacity_MJ_per_m3_K": 3.3, "heat_carriers": {"median_free_path_nm": 6.9, "median_speed_km_per_s": 5.2, "median_lifetime_ps": 1.5, "percent_of_heat_capacity_that_carries_half_the_heat": 1.9}, "frequency_below_which_heat_is_carried_cm-1": {"50%": 183, "90%": 440}, "percent_of_heat_by_frequency_cm-1": {"0 to 100": 25, "100 to 200": 30, "200 to 300": 13, "300 to 400": 18, "400 to 500": 8, "500 to 600": 2, "over 600": 4}, "percent_of_heat_by_branch": {"1": 12, "2": 11, "3": 7, "4": 8, "5": 9, "6": 1, "7 to 54": 52}, "modes_that_carry_the_most_heat": [{"branch": 5, "at": "q = (1/11, 0, 1/3)", "equivalent_wavevectors": 12, "frequency_cm-1": 124, "speed_km_per_s": 9.8, "lifetime_ps": 3.8, "percent_of_heat": 6.3}, {"branch": 2, "at": "q = (1/11, 0, 0)", "equivalent_wavevectors": 6, "frequency_cm-1": 68, "speed_km_per_s": 6.3, "lifetime_ps": 10.0, "percent_of_heat": 4.2}, {"branch": 1, "at": "q = (1/11, 0, 1/3)", "equivalent_wavevectors": 12, "frequency_cm-1": 69, "speed_km_per_s": 5.6, "lifetime_ps": 7.5, "percent_of_heat": 4.2}, {"branch": 1, "at": "q = (0, 0, 1/3)", "equivalent_wavevectors": 2, "frequency_cm-1": 35, "speed_km_per_s": 6.4, "lifetime_ps": 53, "percent_of_heat": 3.5}, {"branch": 2, "at": "q = (0, 0, 1/3)", "equivalent_wavevectors": 2, "frequency_cm-1": 35, "speed_km_per_s": 6.4, "lifetime_ps": 53, "percent_of_heat": 3.5}, {"branch": 1, "at": "q = (1/11, 0, 0)", "equivalent_wavevectors": 6, "frequency_cm-1": 60, "speed_km_per_s": 5.4, "lifetime_ps": 8.6, "percent_of_heat": 2.6}, {"branch": 4, "at": "q = (1/11, 0, 0)", "equivalent_wavevectors": 6, "frequency_cm-1": 110, "speed_km_per_s": 9.6, "lifetime_ps": 2.5, "percent_of_heat": 2.5}, {"branch": 9, "at": "q = (1/11, 1/11, 1/3)", "equivalent_wavevectors": 12, "frequency_cm-1": 195, "speed_km_per_s": 8.5, "lifetime_ps": 2.4, "percent_of_heat": 2.1}], "heat_capacity_weighted_anharmonic_linewidth_percent_of_frequency": 3.9, "cubic_forces_at_classical_thermal_displacements_percent_of_harmonic": 18, "four_phonon_percent_of_heat_carrying_phonons_scattering": 9, "tunnelling_percent_of_conductivity": 11}, "ground_state": {"method": "r²SCAN", "program": "dft", "energy_above_hull_meV_per_atom": 47, "magnetic_order": "none"}, "notes_on_the_results": {"notes": ["The conductivity would be 11% higher without four-phonon scattering, and unchanged in the relaxation-time approximation.", "Our own correction for the longest sound waves, which phono3py's mesh samples poorly, gives 8% of the conductivity.", "Tunnelling isn't calculated again for the mean values without four-phonon scattering, with one isotope of each element and in grains, but is held at 0.91 W/(m K).", "By the fitted force constants, the lowest optical mode at Γ is 91 cm⁻¹, moving the atoms mostly perpendicular to c, with 70% of its kinetic energy on Al (42% on Al2 and 24% on Al1), 18% on C (18% on C2) and 12% on N; and the lowest mode of the waves that double the cell, at A, is 52 cm⁻¹, moving the atoms mostly perpendicular to c, with 73% of its kinetic energy on Al (30% on Al2 and 27% on Al3) and 19% on C (13% on C2).", "A separate calculation of its harmonic spectrum, by frozen waves, found no imaginary mode at its own wavevectors.", "The remaining notes are on the crystal's structure and ground state.", "The crystal's relaxation began in space group P6_3mc with 18 atoms in the primitive cell, and ended within 0.03 Å of the higher symmetry of space group P6_3/mmc."]}, "run_times": {"this_property": ["Drawing of randomly displaced supercells: 1 s on 4 vCPUs (AMD EPYC).", "r²SCAN single point, 56 runs: from 6 s (72 atoms, 9 k-points) to 23 s (90 atoms, 24 k-points) on 16 vCPUs (AMD EPYC), summing to 9.3 min.", "r²SCAN DFPT permittivity and Born charges with their ground state (18 atoms, 128 k-points, further k-points of its own for the field's response): 12 s on 16 vCPUs (AMD EPYC).", "phono3py and FourPhonon, phonon Boltzmann transport with three-phonon scattering and randomly sampled four-phonon processes, after a fit of force constants to given forces (18 atoms, 363 three-phonon q-points): 2.8 min on 16 vCPUs (AMD EPYC).", "Together these used 3.3 vCPU-hours."]}}